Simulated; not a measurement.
{"formula": "Ca2PdIn8", "space_group": "P4/mmm", "property": "relaxed structure and formation energy", "method": {"name": "r²SCAN", "program": "dft", "known_error": "On alloys and other crystals with few anions or none in our tests, it missed measured formation enthalpies by 0.05 eV per atom and volumes by 1.5% on average. Its competing phases and elements may have used any of our builds. Put on one zero, their energies agreed within 0.13 meV per atom in nine of ten, but about one magnetic run in fifty ended in another state."}, "notes": ["A learned potential took the relaxation's first steps, and DFT finished it. No distortion of lower symmetry was looked for, except any that an order of spins or orbitals brings, so the crystal may be unstable against one.", "The hull is built from a list of measured and predicted phases of these elements, in the same method. Most of those were relaxed by a learned potential and then loosely by DFT, which in a few left the potential's cell as it was.", "In our tests the cohesive energies of 22 transition metals missed by 0.4 eV per atom on average, and a compound carries its elements' errors in proportion.", "The states at the Fermi level are averaged over about 0.1 eV.", "A label such as In1 counts that element's sites, in the structure's order.", "The formation energy is relative to fcc Ca, fcc Pd (ferromagnetic in r²SCAN, unlike the real metal; the moments lower that metal by about 10 meV per Pd atom) and tetragonal In.", "Our list of phases has no other structure of this formula, so none was compared."], "values": {"formation_energy_eV_per_atom": -0.444, "energy_above_hull_meV_per_atom": 19, "cohesive_energy_eV_per_atom": 2.94, "band_gap_eV": 0.0, "states_at_fermi_level_per_eV_per_atom": 0.39, "unenhanced_sommerfeld_coefficient_mJ_per_K2_per_mol_of_atoms": 0.93, "density_g_per_cm3": 6.83, "volume_Å3_per_atom": 24.42, "magnetic_order": "none", "dimensions_of_bonding": 3, "is_polar": false, "nearest_neighbours_Å": {"Pd–In": 2.8, "In–In": 3.03, "Ca–In": 3.25}, "neighbours": {"Ca": "12 In (4 at 3.25, 4 at 3.30 and 4 at 3.33 Å)", "Pd": "8 In at 2.80 Å [cube]", "In1": "4 Ca at 3.30 Å and 8 In (4 at 3.33 and 4 at 3.35 Å) [cuboctahedron]", "In2": "8 In (4 at 3.20 and 4 at 3.35 Å) and 4 Ca at 3.33 Å [cuboctahedron]", "In3": "2 Pd at 2.80 Å, 7 In (1 at 3.03, 2 at 3.20 and 4 at 3.33 Å) and 2 Ca at 3.25 Å"}, "shortest_distances_of_other_pairs_Å": {"Ca–Pd": 3.75}, "lowest_mixture_of_other_formulas": [{"formula": "CaIn2", "space_group": "P6_3/mmc", "share_of_atoms": 0.545, "formation_energy_eV_per_atom": -0.594, "structure_is_from": "the Materials Project"}, {"formula": "Pd3In7", "space_group": "Im-3m", "share_of_atoms": 0.303, "formation_energy_eV_per_atom": -0.458, "structure_is_from": "the Materials Project"}, {"formula": "In", "share_of_atoms": 0.151}], "energy_above_that_mixture_meV_per_atom": 19}, "structure": {"cell": {"a": 4.704, "c": 12.14}, "sites": [["Ca", "2g", 0, 0, 0.3092], ["Pd", "1a", 0, 0, 0], ["In", "2e", 0, 0.5, 0.5], ["In", "2h", 0.5, 0.5, 0.3033], ["In", "4i", 0, 0.5, 0.1247]], "relaxed_in": "r²SCAN", "before_relaxation": {"source": "a calculated one from the Alexandria database", "space_group": "P4/mmm", "cell": {"a": 4.776, "c": 12.109}, "sites": [["Ca", "2g", 0, 0, 0.3099], ["Pd", "1a", 0, 0, 0], ["In", "2e", 0, 0.5, 0.5], ["In", "2h", 0.5, 0.5, 0.3069], ["In", "4i", 0, 0.5, 0.1255]]}}, "notes_on_the_results": {"notes": ["The relaxed crystal is itself among the listed phases, one from Alexandria.", "No moments survive from a start with parallel spins."]}, "run_times": {"relaxation_and_ground_state": ["The learned potential PET-MAD, first guess at the structure, which DFT may not use (11 atoms): 13 s on 4 vCPUs (AMD EPYC).", "r²SCAN single point, 4 runs (11 atoms): from 9 s (128 k-points, light settings) to 19 s (324 k-points) on 4 vCPUs (AMD EPYC), summing to 54 s.", "r²SCAN relaxation, 2 runs (11 atoms): 8 s (128 k-points, 4 steps) and 17 s (324 k-points, 5 steps) on 16 vCPUs (AMD EPYC).", "r²SCAN single point with band energies (11 atoms, 196 k-points, bands at 104 k-points): 12 s on 16 vCPUs (AMD EPYC).", "Together these used 14 vCPU-minutes."]}}